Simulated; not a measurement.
{"formula": "Ag2In2GeO6", "space_group": "C2/m", "property": "phonon spectrum", "method": {"name": "harmonic phonons by finite displacements in r²SCAN", "program": "The DFT code for the forces and phonopy 4.13 for the dynamical matrices, with our own scripts for the force constants, their interpolation and the sums", "known_error": "In our tests of r²SCAN on insulators without moments, the highest optical frequency at Γ, without any longitudinal shift, was typically 1.3% from the measured one (91 crystals) and the entropy at 298 K 1.2% (62), with nine in ten within about 6 and 4%, but one soft polar mode was 30% too low. Those tests had phonopy's usual interpolation, and not this one, which hasn't been tested against measurement. It's least sure for the softest sound waves, which it can make too stiff or too soft, and so for the displacements, above all in layers, chains or molecules."}, "notes": ["The force constants are from frozen waves at 6 distinct wavevectors, on a superlattice that is at least 10 Å across. One further wave was calculated apart, and the interpolation doesn't use it.", "The LO–TO splitting is from Born charges and ε∞ found by perturbation theory with r²SCAN.", "The optical frequencies at Γ are without the shift of the longitudinal modes.", "The sums over the modes are given whether or not the crystal survives to each temperature, and leave out anharmonicity and thermal expansion.", "An instability between the calculated wavevectors could be missed, as could a weak one to a uniform strain.", "The Debye temperature is that of a Debye spectrum with the same mean frequency, and can lie far from the usual one, which rests on the sound waves.", "Wavevectors q are in the reciprocal axes of the conventional cell. After ≡ comes the shortest equivalent one.", "The remaining notes are on the crystal's structure and ground state.", "r²SCAN puts Cu's and Ag's filled d levels too high, so such a compound's gap is typically 0.8 to 1.5 eV too narrow, and can close."], "values": {"has_imaginary_modes": false, "highest_frequency_cm-1": 656, "optical_frequencies_at_gamma_cm-1": [44, 64, 73, 82, 92, 137, 145, 222, 229, 231, 276, 278, 348, 349, 365, 374, 380, 398, 424, 434, 434, 483, 485, 500, 536, 577, 579, 592, 602, 626], "highest_longitudinal_frequency_at_gamma_cm-1": 656, "frequencies_at_zone_boundary_cm-1": {"q = (0, 0, 1/2)": [17, 23, 50, 52, 56, 84, 87, 112, 154, 161, 174, 221, 230, 272, 281, 351, 357, 361, 370, 378, 395, 410, 419, 457, 487, 490, 500, 566, 578, 580, 606, 630, 650], "q = (1/2, 1/2, 1/2)": [45, 48, 58, 83, 86, 97, 136, 140, 154, 163, 163, 177, 221, 234, 301, 319, 359, 372, 378, 399, 412, 428, 434, 455, 470, 513, 514, 553, 579, 583, 596, 612, 638], "q = (1, 0, 0) ≡ (0, 1, 0)": [46, 46, 52, 63, 77, 90, 105, 140, 141, 153, 196, 201, 226, 236, 291, 309, 372, 379, 383, 411, 420, 425, 454, 456, 476, 522, 532, 536, 556, 584, 603, 609, 615], "q = (1/2, 1/2, 0)": [47, 48, 59, 71, 78, 92, 113, 137, 144, 156, 167, 211, 230, 242, 296, 323, 350, 372, 378, 401, 414, 426, 454, 457, 463, 506, 508, 563, 580, 594, 600, 603, 623], "q = (1, 0, 1/2) ≡ (0, 1, 1/2)": [51, 55, 58, 75, 100, 112, 136, 142, 147, 163, 163, 178, 199, 245, 285, 310, 382, 383, 387, 415, 417, 419, 450, 452, 468, 497, 514, 537, 565, 579, 596, 628, 630]}, "dispersion_cm-1": {"(ζ, 0, 0)": {"ζ = 0": [0, 0, 0, 44, 64, 73, 82, 92, 138, 145, 222, 229, 231, 276, 287, 348, 349, 365, 380, 386, 424, 434, 434, 461, 483, 497, 500, 577, 579, 592, 599, 607, 626], "ζ = 1/2*": [46, 48, 58, 69, 83, 91, 113, 119, 143, 166, 170, 203, 237, 260, 279, 327, 347, 359, 397, 402, 407, 433, 445, 450, 478, 497, 511, 562, 582, 593, 601, 603, 624], "ζ = 1": [46, 46, 52, 63, 77, 90, 105, 140, 141, 153, 196, 201, 226, 236, 291, 309, 372, 379, 383, 411, 420, 425, 454, 456, 476, 522, 532, 536, 556, 584, 603, 609, 615]}, "(0, ζ, 0)": {"ζ = 0": [0, 0, 0, 44, 64, 73, 82, 92, 137, 145, 222, 229, 231, 278, 278, 348, 349, 374, 380, 398, 424, 432, 434, 482, 485, 500, 536, 541, 577, 580, 592, 602, 626], "ζ = 1/2*": [22, 43, 46, 59, 81, 87, 90, 118, 125, 163, 190, 206, 230, 269, 286, 333, 359, 375, 379, 417, 423, 426, 435, 468, 481, 511, 535, 539, 561, 587, 595, 607, 622], "ζ = 1": [46, 46, 52, 63, 77, 90, 105, 140, 141, 153, 196, 201, 226, 236, 291, 309, 372, 379, 383, 411, 420, 425, 454, 456, 476, 522, 532, 536, 556, 584, 603, 609, 615]}, "(0, 0, ζ)": {"ζ = 0": [0, 0, 0, 44, 64, 73, 82, 92, 137, 145, 222, 229, 234, 276, 278, 348, 349, 365, 377, 380, 405, 424, 434, 434, 483, 485, 500, 577, 577, 579, 592, 626, 656], "ζ = 1/4*": [10, 12, 47, 60, 63, 75, 84, 89, 140, 149, 209, 225, 231, 275, 279, 350, 354, 363, 375, 378, 400, 418, 422, 448, 485, 486, 500, 571, 577, 579, 600, 628, 653], "ζ = 1/2": [17, 23, 50, 52, 56, 84, 87, 112, 154, 161, 174, 221, 230, 272, 281, 351, 357, 361, 370, 378, 395, 410, 419, 457, 487, 490, 500, 566, 578, 580, 606, 630, 650]}}, "density_of_states": {"bin_width_cm-1": 40, "percent_of_modes": [1, 12, 9, 7, 6, 4, 4, 3, 5, 8, 9, 7, 6, 3, 9, 7, 1]}, "mean_frequency_cm-1": 324, "mean_frequency_by_element_cm-1": {"Ag": 105, "In": 174, "Ge": 266, "O": 457}, "debye_temperature_of_the_mean_frequency_K": 622, "widest_gap_cm-1": 8, "branch_groups": [{"branches": 15, "range_cm-1": [0, 301], "kinetic_energy_percent": {"Ag": 39, "In": 37, "Ge": 15}}, {"branches": 18, "range_cm-1": [309, 656], "kinetic_energy_percent": {"O": 92}}], "zero_point_energy_meV_per_atom": 60.3, "vibrational_free_energy_meV_per_atom": {"50 K": 60, "100 K": 57, "200 K": 45, "298 K": 24, "600 K": -75, "1000 K": -262}, "vibrational_entropy_J_per_K_mol_atoms": {"50 K": 3.0, "100 K": 7.6, "200 K": 16.2, "298 K": 23.3, "600 K": 38.6, "1000 K": 50.8}, "isochoric_heat_capacity_J_per_K_mol_atoms": {"50 K": 4.7, "100 K": 9.0, "200 K": 15.9, "298 K": 19.7, "600 K": 23.4, "1000 K": 24.4}, "isochoric_specific_heat_at_298_K_J_per_g_K": 0.353, "mean_on_site_force_constant_N_per_m": {"Ag": 120, "In": 278, "Ge": 379, "O": 211}, "rms_displacement_along_one_axis_at_298_K_Å": {"Ag": 0.127, "In": 0.082, "Ge": 0.07, "O": 0.083}, "rms_displacement_along_one_axis_at_0_K_Å": {"Ag": 0.047, "In": 0.035, "Ge": 0.035, "O": 0.053}, "rms_displacement_by_axis_at_298_K_Å": {"Ag": {"a": 0.161, "b": 0.123, "c": 0.091}, "In": {"a": 0.065, "b": 0.065, "c": 0.108}, "Ge": {"a": 0.063, "b": 0.065, "c": 0.082}, "O": {"a": 0.08, "b": 0.081, "c": 0.089}}}, "structure": {"cell": {"a": 5.431, "b": 9.468, "c": 6.268, "beta": 96.61}, "sites": [["Ag", "4g", 0, 0.1563, 0], ["In", "4h", 0, 0.3368, 0.5], ["Ge", "2c", 0, 0, 0.5], ["O", "4i", 0.3133, 0, 0.659], ["O", "8j", 0.123, 0.1524, 0.3308]], "relaxed_in": "r²SCAN", "starting_structure": "a calculated one from the Alexandria database"}, "ground_state": {"method": "r²SCAN", "program": "dft", "energy_above_hull_meV_per_atom": 70, "magnetic_order": "none"}, "notes_on_the_results": {"notes": ["For the interpolation, each force constant, apart from the dipoles' part, which is summed by Ewald's method, is shared among its pair's periodic images, with weights that fall as the seventh power of their distance, and the shares are then adjusted to meet Born and Huang's conditions of rotational invariance and zero stress. That leaves the modes at the superlattice's own wavevectors as they were calculated.", "Calculated apart, the lowest mode is 9 cm⁻¹ at q = (0, 1/4, 0), where the interpolation gives 8.", "The zone's boundary is listed only where a wave doubles the cell. The softest mode there has 58% of its kinetic energy on In, 24% on O and 19% on Ge, and moves the atoms mostly along a.", "The dispersion's lines are in the reciprocal axes of the conventional cell, and run from Γ up to the wave that doubles the primitive cell. A point with * is interpolated, which is least sure for the lowest branches, and can make a real mode imaginary, or an imaginary one real. At ζ = 0 the longitudinal modes have their shift for that direction."]}, "run_times": {"this_property": ["r²SCAN single point, 101 runs: from 11 s (11 atoms, 384 k-points) to 3.0 min (88 atoms, 48 k-points) on 16 vCPUs (AMD EPYC), summing to 71 min.", "r²SCAN DFPT permittivity and Born charges with their ground state (11 atoms, 144 k-points, further k-points of its own for the field's response): 56 s on 16 vCPUs (AMD EPYC).", "phonopy, phonon spectrum and thermal properties from given force constants (11 atoms): 13 s on 4 vCPUs (Intel Xeon).", "phonopy, phonon spectrum and thermal properties from given force constants (11 atoms): 34 s on 1 vCPU (Intel Xeon).", "phonopy, phonon density of states from given force constants (11 atoms): 14 s on 1 vCPU (Intel Xeon).", "phonopy, phonon dispersion from given force constants (11 atoms): 1 s on 1 vCPU (Intel Xeon).", "Together these used 19 vCPU-hours."]}}